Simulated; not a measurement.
{"formula": "CuAl2O4", "space_group": "P1", "property": "electric field gradients and quadrupole couplings", "method": {"name": "r²SCAN+U (U = 3 eV on Cu)", "program": "dft", "known_error": "In our tests on 74 crystals, none a known magnet or with a U, 83 quadrupole couplings lay typically 10% from the measured ones, but small ones can be far off, and in four salts with nearly degenerate d orbitals Fe's Mössbauer splittings were mostly 1.6 to 3 times too large."}, "notes": ["The gradients are for atoms at rest. Vzz is the tensor's principal value of largest size. A coupling is the size of eQVzz/h, for the isotope's tabulated quadrupole moment Q (Stone, IAEA, INDC(NDS)-0833, 2021). A site's number counts its element's sites in the structure's order.", "The gradients are those of the magnetic state, whose order, uneven filling of the orbitals or slight distortion can give a site a gradient or an asymmetry that the structure's symmetry forbids. Where it makes a site's atoms differ, the largest is given. An NQR line leaves out the hyperfine field of that order, which would split it.", "The remaining notes are on the crystal's structure and ground state.", "In our tests on ten oxides and oxychlorides of divalent Cu, the gap in r²SCAN with a U missed measured ones by 0.4 eV on average, and was from 1.0 too narrow to 0.4 too wide.", "r²SCAN+U can choose the wrong magnetic order, or give one to a crystal that really has none.", "With a U, an order of the d orbitals can distort a crystal far more than it really does."], "caution": "Some of these results are doubtful; see the notes after them.", "structure": {"cell": {"a": 5.68, "b": 5.71, "c": 23.467, "alpha": 89.78, "beta": 84.28, "gamma": 60.58}, "sites": [["Cu", "1a", 0, 0, 0], ["Cu", "1a", 0.0479, 0.4832, 0.9241], ["Cu", "1a", 0.2069, 0.3928, 0.2008], ["Cu", "1a", 0.2544, 0.8766, 0.1239], ["Cu", "1a", 0.3741, 0.3177, 0.4785], ["Cu", "1a", 0.4532, 0.2739, 0.324], ["Cu", "1a", 0.5982, 0.2142, 0.5983], ["Cu", "1a", 0.6521, 0.6741, 0.5261], ["Cu", "1a", 0.7961, 0.6074, 0.7998], ["Cu", "1a", 0.8467, 0.0856, 0.7233], ["Al", "1a", 0.0136, 0.9988, 0.498], ["Al", "1a", 0.0904, 0.7205, 0.5997], ["Al", "1a", 0.0971, 0.2074, 0.5986], ["Al", "1a", 0.1463, 0.9307, 0.2746], ["Al", "1a", 0.1905, 0.4096, 0.7012], ["Al", "1a", 0.291, 0.1142, 0.8002], ["Al", "1a", 0.2907, 0.6047, 0.7994], ["Al", "1a", 0.3925, 0.8085, 0.9015], ["Al", "1a", 0.4067, 0.7997, 0.3991], ["Al", "1a", 0.4935, 0.0007, 0.9995], ["Al", "1a", 0.4962, 0.5082, 0.9999], ["Al", "1a", 0.5303, 0.7447, 0.6771], ["Al", "1a", 0.5973, 0.2041, 0.1015], ["Al", "1a", 0.6998, 0.3957, 0.1996], ["Al", "1a", 0.7043, 0.901, 0.1992], ["Al", "1a", 0.7319, 0.1413, 0.8766], ["Al", "1a", 0.7992, 0.6076, 0.3012], ["Al", "1a", 0.9033, 0.7973, 0.3997], ["Al", "1a", 0.9042, 0.3063, 0.3991], ["Al", "1a", 0.9369, 0.5354, 0.0764], ["O", "1a", 0.0206, 0.7194, 0.7513], ["O", "1a", 0.0339, 0.246, 0.7486], ["O", "1a", 0.0625, 0.4751, 0.3528], ["O", "1a", 0.1007, 0.9552, 0.3514], ["O", "1a", 0.1041, 0.9519, 0.8496], ["O", "1a", 0.1103, 0.4508, 0.8418], ["O", "1a", 0.1928, 0.6888, 0.4448], ["O", "1a", 0.197, 0.1258, 0.4439], ["O", "1a", 0.2197, 0.1141, 0.9523], ["O", "1a", 0.2412, 0.6395, 0.9479], ["O", "1a", 0.2668, 0.8806, 0.5529], ["O", "1a", 0.271, 0.3789, 0.5608], ["O", "1a", 0.3091, 0.3463, 0.0492], ["O", "1a", 0.3172, 0.8433, 0.0422], ["O", "1a", 0.3585, 0.5757, 0.6534], ["O", "1a", 0.364, 0.083, 0.6526], ["O", "1a", 0.4232, 0.5067, 0.153], ["O", "1a", 0.4452, 0.0365, 0.1477], ["O", "1a", 0.4561, 0.2772, 0.754], ["O", "1a", 0.474, 0.769, 0.756], ["O", "1a", 0.5171, 0.7412, 0.2473], ["O", "1a", 0.5311, 0.2312, 0.2433], ["O", "1a", 0.5526, 0.9791, 0.8543], ["O", "1a", 0.5708, 0.4822, 0.851], ["O", "1a", 0.6155, 0.9136, 0.3511], ["O", "1a", 0.6156, 0.4778, 0.3504], ["O", "1a", 0.6592, 0.6733, 0.954], ["O", "1a", 0.6766, 0.1644, 0.9554], ["O", "1a", 0.7124, 0.6437, 0.4394], ["O", "1a", 0.7454, 0.1299, 0.4419], ["O", "1a", 0.7567, 0.374, 0.0542], ["O", "1a", 0.7765, 0.877, 0.0506], ["O", "1a", 0.8383, 0.8592, 0.5472], ["O", "1a", 0.8495, 0.3181, 0.5445], ["O", "1a", 0.865, 0.0688, 0.1537], ["O", "1a", 0.8813, 0.5591, 0.1546], ["O", "1a", 0.8986, 0.5602, 0.65], ["O", "1a", 0.9087, 0.0595, 0.6397], ["O", "1a", 0.9665, 0.7673, 0.2528], ["O", "1a", 0.9794, 0.276, 0.2508]], "relaxed_in": "r²SCAN+U (U = 3 eV on Cu)", "starting_structure": "a calculated one from the Materials Project"}, "values": {"sites": {"Cu1": {"Vzz_1e21_V_per_m2": -21.9, "asymmetry": 0.13, "Vzz_axis": "towards a neighbouring O", "isotope": "63Cu", "quadrupole_coupling_size_MHz": 116, "highest_NQR_line_MHz": 58.3}, "Cu2": {"Vzz_1e21_V_per_m2": 23.6, "asymmetry": 0.83, "Vzz_axis": "towards a neighbouring O", "isotope": "63Cu", "quadrupole_coupling_size_MHz": 126, "highest_NQR_line_MHz": 69.6}, "Cu3": {"Vzz_1e21_V_per_m2": -21.5, "asymmetry": 0.63, "Vzz_axis": "towards a neighbouring O", "isotope": "63Cu", "quadrupole_coupling_size_MHz": 114, "highest_NQR_line_MHz": 60.9}, "Cu4": {"Vzz_1e21_V_per_m2": -22.9, "asymmetry": 0.91, "Vzz_axis": "at 82° to its shortest bond (to O)", "isotope": "63Cu", "quadrupole_coupling_size_MHz": 122, "highest_NQR_line_MHz": 68.8}, "Cu5": {"Vzz_1e21_V_per_m2": 24.2, "asymmetry": 0.64, "Vzz_axis": "at 22° to its shortest bond (to O)", "isotope": "63Cu", "quadrupole_coupling_size_MHz": 128, "highest_NQR_line_MHz": 68.5}, "Cu6": {"Vzz_1e21_V_per_m2": -25.5, "asymmetry": 0.77, "Vzz_axis": "at 75° to its shortest bond (to O)", "isotope": "63Cu", "quadrupole_coupling_size_MHz": 136, "highest_NQR_line_MHz": 74.2}, "Cu7": {"Vzz_1e21_V_per_m2": 21.2, "asymmetry": 0.15, "Vzz_axis": "towards a neighbouring O", "isotope": "63Cu", "quadrupole_coupling_size_MHz": 113, "highest_NQR_line_MHz": 56.7}, "Cu8": {"Vzz_1e21_V_per_m2": 22.0, "asymmetry": 0.93, "Vzz_axis": "at 14° to its shortest bond (to O)", "isotope": "63Cu", "quadrupole_coupling_size_MHz": 117, "highest_NQR_line_MHz": 66.5}, "Cu9": {"Vzz_1e21_V_per_m2": -21.8, "asymmetry": 0.34, "Vzz_axis": "towards a neighbouring O", "isotope": "63Cu", "quadrupole_coupling_size_MHz": 116, "highest_NQR_line_MHz": 59.1}, "Cu10": {"Vzz_1e21_V_per_m2": 25.8, "asymmetry": 0.51, "Vzz_axis": "towards a neighbouring O", "isotope": "63Cu", "quadrupole_coupling_size_MHz": 137, "highest_NQR_line_MHz": 71.4}, "Al1": {"Vzz_1e21_V_per_m2": 1.14, "asymmetry": 0.52, "isotope": "27Al", "quadrupole_coupling_size_MHz": 4.05, "highest_NQR_line_MHz": 1.16}, "Al2": {"Vzz_1e21_V_per_m2": 1.98, "asymmetry": 0.01, "isotope": "27Al", "quadrupole_coupling_size_MHz": 7.01, "highest_NQR_line_MHz": 2.1}, "Al3": {"Vzz_1e21_V_per_m2": 2.02, "asymmetry": 0.5, "isotope": "27Al", "quadrupole_coupling_size_MHz": 7.17, "highest_NQR_line_MHz": 2.06}, "Al4": {"Vzz_1e21_V_per_m2": -0.61, "asymmetry": 0.99, "isotope": "27Al", "quadrupole_coupling_size_MHz": 2.18, "highest_NQR_line_MHz": 0.577}, "Al5": {"Vzz_1e21_V_per_m2": 0.89, "asymmetry": 0.81, "isotope": "27Al", "quadrupole_coupling_size_MHz": 3.14, "highest_NQR_line_MHz": 0.857}, "Al6": {"Vzz_1e21_V_per_m2": -1.26, "asymmetry": 0.59, "isotope": "27Al", "quadrupole_coupling_size_MHz": 4.47, "highest_NQR_line_MHz": 1.27}, "Al7": {"Vzz_1e21_V_per_m2": 1.37, "asymmetry": 0.28, "isotope": "27Al", "quadrupole_coupling_size_MHz": 4.87, "highest_NQR_line_MHz": 1.44}, "Al8": {"Vzz_1e21_V_per_m2": -1.02, "asymmetry": 0.9, "isotope": "27Al", "quadrupole_coupling_size_MHz": 3.6, "highest_NQR_line_MHz": 0.968}, "Al9": {"Vzz_1e21_V_per_m2": -1.16, "asymmetry": 0.72, "isotope": "27Al", "quadrupole_coupling_size_MHz": 4.1, "highest_NQR_line_MHz": 1.14}, "Al10": {"Vzz_1e21_V_per_m2": 1.29, "asymmetry": 0.31, "isotope": "27Al", "quadrupole_coupling_size_MHz": 4.57, "highest_NQR_line_MHz": 1.35}, "Al11": {"Vzz_1e21_V_per_m2": -1.29, "asymmetry": 0.59, "isotope": "27Al", "quadrupole_coupling_size_MHz": 4.58, "highest_NQR_line_MHz": 1.3}, "Al12": {"Vzz_1e21_V_per_m2": 0.67, "asymmetry": 0.53, "isotope": "27Al", "quadrupole_coupling_size_MHz": 2.39, "highest_NQR_line_MHz": 0.682}, "Al13": {"Vzz_1e21_V_per_m2": -1.1, "asymmetry": 0.81, "isotope": "27Al", "quadrupole_coupling_size_MHz": 3.9, "highest_NQR_line_MHz": 1.06}, "Al14": {"Vzz_1e21_V_per_m2": 1.1, "asymmetry": 0.59, "isotope": "27Al", "quadrupole_coupling_size_MHz": 3.91, "highest_NQR_line_MHz": 1.11}, "Al15": {"Vzz_1e21_V_per_m2": -1.18, "asymmetry": 0.55, "isotope": "27Al", "quadrupole_coupling_size_MHz": 4.19, "highest_NQR_line_MHz": 1.19}, "Al16": {"Vzz_1e21_V_per_m2": -0.69, "asymmetry": 0.41, "isotope": "27Al", "quadrupole_coupling_size_MHz": 2.45, "highest_NQR_line_MHz": 0.712}, "Al17": {"Vzz_1e21_V_per_m2": -0.84, "asymmetry": 0.41, "isotope": "27Al", "quadrupole_coupling_size_MHz": 2.97, "highest_NQR_line_MHz": 0.864}, "Al18": {"Vzz_1e21_V_per_m2": 1.23, "asymmetry": 0.68, "isotope": "27Al", "quadrupole_coupling_size_MHz": 4.35, "highest_NQR_line_MHz": 1.21}, "Al19": {"Vzz_1e21_V_per_m2": 1.26, "asymmetry": 0.82, "isotope": "27Al", "quadrupole_coupling_size_MHz": 4.46, "highest_NQR_line_MHz": 1.22}, "Al20": {"Vzz_1e21_V_per_m2": -0.61, "asymmetry": 0.39, "isotope": "27Al", "quadrupole_coupling_size_MHz": 2.15, "highest_NQR_line_MHz": 0.626}, "O1": {"Vzz_1e21_V_per_m2": 2.01, "asymmetry": 0.54, "isotope": "17O", "quadrupole_coupling_size_MHz": 1.25, "highest_NQR_line_MHz": 0.356}, "O2": {"Vzz_1e21_V_per_m2": 5.94, "asymmetry": 0.53, "isotope": "17O", "quadrupole_coupling_size_MHz": 3.68, "highest_NQR_line_MHz": 1.05}, "O3": {"Vzz_1e21_V_per_m2": 1.2, "asymmetry": 0.12, "isotope": "17O", "quadrupole_coupling_size_MHz": 0.744, "highest_NQR_line_MHz": 0.222}, "O4": {"Vzz_1e21_V_per_m2": 2.72, "asymmetry": 0.19, "isotope": "17O", "quadrupole_coupling_size_MHz": 1.69, "highest_NQR_line_MHz": 0.502}, "O5": {"Vzz_1e21_V_per_m2": 4.53, "asymmetry": 0.08, "isotope": "17O", "quadrupole_coupling_size_MHz": 2.8, "highest_NQR_line_MHz": 0.84}, "O6": {"Vzz_1e21_V_per_m2": 3.24, "asymmetry": 0.38, "isotope": "17O", "quadrupole_coupling_size_MHz": 2.01, "highest_NQR_line_MHz": 0.586}, "O7": {"Vzz_1e21_V_per_m2": 2.26, "asymmetry": 0.25, "isotope": "17O", "quadrupole_coupling_size_MHz": 1.4, "highest_NQR_line_MHz": 0.415}, "O8": {"Vzz_1e21_V_per_m2": 2.52, "asymmetry": 0.19, "isotope": "17O", "quadrupole_coupling_size_MHz": 1.56, "highest_NQR_line_MHz": 0.464}, "O9": {"Vzz_1e21_V_per_m2": 1.94, "asymmetry": 0.55, "isotope": "17O", "quadrupole_coupling_size_MHz": 1.2, "highest_NQR_line_MHz": 0.342}, "O10": {"Vzz_1e21_V_per_m2": 5.64, "asymmetry": 0.57, "isotope": "17O", "quadrupole_coupling_size_MHz": 3.49, "highest_NQR_line_MHz": 0.993}, "O11": {"Vzz_1e21_V_per_m2": 1.6, "asymmetry": 0.29, "isotope": "17O", "quadrupole_coupling_size_MHz": 0.989, "highest_NQR_line_MHz": 0.292}, "O12": {"Vzz_1e21_V_per_m2": -2.96, "asymmetry": 0.95, "isotope": "17O", "quadrupole_coupling_size_MHz": 1.83, "highest_NQR_line_MHz": 0.488}, "O13": {"Vzz_1e21_V_per_m2": 4.47, "asymmetry": 0.06, "isotope": "17O", "quadrupole_coupling_size_MHz": 2.77, "highest_NQR_line_MHz": 0.83}, "O14": {"Vzz_1e21_V_per_m2": 3.6, "asymmetry": 0.3, "isotope": "17O", "quadrupole_coupling_size_MHz": 2.23, "highest_NQR_line_MHz": 0.656}, "O15": {"Vzz_1e21_V_per_m2": 3.58, "asymmetry": 0.62, "isotope": "17O", "quadrupole_coupling_size_MHz": 2.22, "highest_NQR_line_MHz": 0.624}, "O16": {"Vzz_1e21_V_per_m2": 4.25, "asymmetry": 0.57, "isotope": "17O", "quadrupole_coupling_size_MHz": 2.63, "highest_NQR_line_MHz": 0.747}, "O17": {"Vzz_1e21_V_per_m2": 2.29, "asymmetry": 0.29, "isotope": "17O", "quadrupole_coupling_size_MHz": 1.42, "highest_NQR_line_MHz": 0.418}, "O18": {"Vzz_1e21_V_per_m2": 5.62, "asymmetry": 0.5, "isotope": "17O", "quadrupole_coupling_size_MHz": 3.48, "highest_NQR_line_MHz": 0.999}, "O19": {"Vzz_1e21_V_per_m2": 1.09, "asymmetry": 0.51, "isotope": "17O", "quadrupole_coupling_size_MHz": 0.675, "highest_NQR_line_MHz": 0.194}, "O20": {"Vzz_1e21_V_per_m2": 3.36, "asymmetry": 0.2, "isotope": "17O", "quadrupole_coupling_size_MHz": 2.08, "highest_NQR_line_MHz": 0.619}, "O21": {"Vzz_1e21_V_per_m2": 4.31, "asymmetry": 0.12, "isotope": "17O", "quadrupole_coupling_size_MHz": 2.67, "highest_NQR_line_MHz": 0.799}, "O22": {"Vzz_1e21_V_per_m2": 4.62, "asymmetry": 0.17, "isotope": "17O", "quadrupole_coupling_size_MHz": 2.86, "highest_NQR_line_MHz": 0.852}, "O23": {"Vzz_1e21_V_per_m2": 4.41, "asymmetry": 0.94, "isotope": "17O", "quadrupole_coupling_size_MHz": 2.73, "highest_NQR_line_MHz": 0.729}, "O24": {"Vzz_1e21_V_per_m2": 3.9, "asymmetry": 0.2, "isotope": "17O", "quadrupole_coupling_size_MHz": 2.42, "highest_NQR_line_MHz": 0.719}, "O25": {"Vzz_1e21_V_per_m2": 2.65, "asymmetry": 0.01, "isotope": "17O", "quadrupole_coupling_size_MHz": 1.64, "highest_NQR_line_MHz": 0.491}, "O26": {"Vzz_1e21_V_per_m2": 1.95, "asymmetry": 0.15, "isotope": "17O", "quadrupole_coupling_size_MHz": 1.21, "highest_NQR_line_MHz": 0.361}, "O27": {"Vzz_1e21_V_per_m2": 1.11, "asymmetry": 0.3, "isotope": "17O", "quadrupole_coupling_size_MHz": 0.687, "highest_NQR_line_MHz": 0.203}, "O28": {"Vzz_1e21_V_per_m2": 3.64, "asymmetry": 0.15, "isotope": "17O", "quadrupole_coupling_size_MHz": 2.25, "highest_NQR_line_MHz": 0.673}, "O29": {"Vzz_1e21_V_per_m2": -0.74, "asymmetry": 0.75, "isotope": "17O", "quadrupole_coupling_size_MHz": 0.455, "highest_NQR_line_MHz": 0.126}, "O30": {"Vzz_1e21_V_per_m2": 3.17, "asymmetry": 0.02, "isotope": "17O", "quadrupole_coupling_size_MHz": 1.96, "highest_NQR_line_MHz": 0.589}, "O31": {"Vzz_1e21_V_per_m2": 4.42, "asymmetry": 0.96, "isotope": "17O", "quadrupole_coupling_size_MHz": 2.74, "highest_NQR_line_MHz": 0.729}, "O32": {"Vzz_1e21_V_per_m2": 3.78, "asymmetry": 0.1, "isotope": "17O", "quadrupole_coupling_size_MHz": 2.34, "highest_NQR_line_MHz": 0.7}, "O33": {"Vzz_1e21_V_per_m2": 2.98, "asymmetry": 0.46, "isotope": "17O", "quadrupole_coupling_size_MHz": 1.84, "highest_NQR_line_MHz": 0.532}, "O34": {"Vzz_1e21_V_per_m2": 4.0, "asymmetry": 0.38, "isotope": "17O", "quadrupole_coupling_size_MHz": 2.47, "highest_NQR_line_MHz": 0.722}, "O35": {"Vzz_1e21_V_per_m2": 1.07, "asymmetry": 0.62, "isotope": "17O", "quadrupole_coupling_size_MHz": 0.661, "highest_NQR_line_MHz": 0.186}, "O36": {"Vzz_1e21_V_per_m2": 3.66, "asymmetry": 0.25, "isotope": "17O", "quadrupole_coupling_size_MHz": 2.27, "highest_NQR_line_MHz": 0.672}, "O37": {"Vzz_1e21_V_per_m2": 4.15, "asymmetry": 0.11, "isotope": "17O", "quadrupole_coupling_size_MHz": 2.57, "highest_NQR_line_MHz": 0.768}, "O38": {"Vzz_1e21_V_per_m2": 2.66, "asymmetry": 0.45, "isotope": "17O", "quadrupole_coupling_size_MHz": 1.65, "highest_NQR_line_MHz": 0.477}, "O39": {"Vzz_1e21_V_per_m2": 4.5, "asymmetry": 0.84, "isotope": "17O", "quadrupole_coupling_size_MHz": 2.79, "highest_NQR_line_MHz": 0.757}, "O40": {"Vzz_1e21_V_per_m2": 3.26, "asymmetry": 0.28, "isotope": "17O", "quadrupole_coupling_size_MHz": 2.02, "highest_NQR_line_MHz": 0.596}}}, "ground_state": {"method": "r²SCAN+U", "program": "dft", "energy_above_hull_meV_per_atom": 69, "magnetic_order": "ferrimagnetic"}, "notes_on_the_results": {"notes": ["By Löwdin's projections, Cu10's d orbitals hold 9.26 electrons, and dxy + dx²−y² − (dxz + dyz)/2 − dz² is +0.65, with z along the axis of Vzz; Cu5's d orbitals hold 9.22 electrons, and dxy + dx²−y² − (dxz + dyz)/2 − dz² is +0.71, with z along the axis of Vzz; Cu6's d orbitals hold 9.23 electrons, and dxy + dx²−y² − (dxz + dyz)/2 − dz² is −0.67, with z along the axis of Vzz. These counts move charge from anions to cations, so they compare only between sites with like neighbours, and to about 0.03 electron. A positive imbalance makes Vzz more positive, but uneven p orbitals, which aren't counted, often outweigh it.", "Where the asymmetry is near 1, Vzz's sign and axis say little.", "The remaining notes are on the crystal's structure and ground state.", "The crystal's relaxation began in space group Cm with 70 atoms in the primitive cell, and didn't keep that symmetry.", "Another structure of this formula, one from the Materials Project in space group I4_1/amd, lies 27 meV per atom below the crystal.", "Its opposed Cu moments are equal, as in an antiferromagnet, and it counts as ferrimagnetic only because no symmetry relates their sites.", "The electrons with a U may settle in several states, and this is the lowest that a search found in this cell."]}, "run_times": {"this_property": ["r²SCAN+U single point with electric field gradients (70 atoms, 112 k-points, spin-polarised): 53 min on 16 vCPUs (Intel Xeon).", "r²SCAN+U single point (70 atoms, 112 k-points, spin-polarised): 8.8 min on 32 vCPUs (AMD EPYC).", "Together these used 19 vCPU-hours."]}}